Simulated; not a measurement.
{"formula": "Cs2AgBiBr6", "space_group": "Fm-3m", "property": "an insulator's quasiparticle gap, with spin–orbit coupling", "method": {"name": "G₀W₀ with spin–orbit coupling, starting from the crystal as relaxed in r²SCAN+rVV10", "program": "dft", "run_in": "G₀W₀ with spin–orbit coupling", "as_run": ["G₀W₀ from r²SCAN, by the DFT code, on the structure that r²SCAN+rVV10 relaxed in the DFT code, with the screening's full dependence on frequency and without phonons. Each band edge is then moved as spin–orbit coupling moves it in r²SCAN."], "by_quantity": ["band gap, least direct gap: G₀W₀ from r²SCAN, plus r²SCAN's shift by spin–orbit coupling"], "in_general": "One step of many-body perturbation theory corrects the band edges, usually r²SCAN's. With elements beyond Ni, each then moves as spin–orbit coupling moves it in r²SCAN. Excitons and phonons are left out. On 23 heavy-atom crystals it missed measured gaps by 0.2 eV on average and 0.9 at worst, mostly too wide. Beyond those, CsF's was 0.8 too narrow. Those tests extrapolated the basis, where this calculation takes the DFT code's correction for it, and their errors needn't hold where compact d or f levels form a band edge. The DFT code calculates the quasiparticle levels, and r²SCAN's with and without the coupling. Our own scripts extrapolate the first in k-points, apply the DFT code's correction for the incomplete basis, interpolate them onto the crystal's denser bands, and add the coupling's effect.", "caveats": ["No parameter was fitted to measurement, but r²SCAN is G₀W₀'s usual start here because it came nearest to measured gaps in tests, which may have included this crystal."]}, "notes": ["G₀W₀ from r²SCAN, by the DFT code, on the structure that r²SCAN+rVV10 relaxed in the DFT code, with the screening's full dependence on frequency and without phonons. Each band edge is then moved as spin–orbit coupling moves it in r²SCAN."], "caution": "Some of these results are doubtful; see the notes after them.", "structure": {"cell": {"a": 11.236}, "sites": [["Cs", "8c", 0.25, 0.25, 0.25], ["Ag", "4a", 0, 0, 0], ["Bi", "4b", 0.5, 0.5, 0.5], ["Br", "24e", 0.2472, 0, 0]], "relaxed_in": "r²SCAN+rVV10", "starting_structure": "a calculated one from the Materials Project"}, "values": {"band_gap_by_G₀W₀_plus_r²SCAN's_shift_by_spin–orbit_coupling_in_eV": 2.55, "least_direct_gap_by_G₀W₀_plus_r²SCAN's_shift_by_spin–orbit_coupling_in_eV": 3.18, "excess_of_the_least_direct_gap_over_the_band_gap_by_G₀W₀_plus_r²SCAN's_shift_by_spin–orbit_coupling_in_eV": 0.62}, "notes_on_the_results": {"notes": ["Band gap in G₀W₀, with spin–orbit coupling: 2.55 eV, indirect, from X to L. The least direct gap is 3.18 eV, at X. Without the coupling the band gap is 2.83 eV. The steps and the error that follow are of that gap.", "In r²SCAN without rVV10, G₀W₀'s two edge states lie 1.61 eV apart. The quasiparticles' weights Z are 0.77 at the top and 0.79 at the bottom.", "Convergence: 16 k-points, with the screening and the empty bands cut off at 100 eV, give an unconverged 2.39 eV between the final edge states. Extrapolating the mesh, from 8 and 16 points, changes that by +0.03 eV. The DFT code's own correction for the incomplete basis, taken from two further runs on that finer mesh, one without it and one with it and with the program's own choice of bands and screening cutoff, changes those states' separation by +0.40 eV. An edge lies between the mesh's points, where the correction is interpolated. The numerical error is about ±0.25 eV, mostly from the basis. That error's share from the basis isn't measured for this crystal, but is taken as 40% of the correction, and at least 0.25 eV.", "The compact d levels of Ag converge very slowly with the basis in GW, so where they form a band edge, the gap rests on the DFT code's correction for that basis, and may be off by a few tenths of an eV."], "on_the_method": {"caveats": ["The compact d levels of Ag converge very slowly with the basis in GW, so where they form a band edge, the gap rests on the DFT code's correction for that basis, and may be off by a few tenths of an eV.", "An edge lies between the mesh's points, where the correction is interpolated. The numerical error is about ±0.25 eV, mostly from the basis. That error's share from the basis isn't measured for this crystal, but is taken as 40% of the correction, and at least 0.25 eV."], "uncertainty_of_the_calculation": {"band gap": "0.25 eV"}}}, "run_times": {"this_calculation": ["G₀W₀@r²SCAN quasiparticle energies with their ground state, 2 runs (10 atoms, 852 bands, 100 eV screening cutoff): 4.0 min (2×2×2 k-mesh) and 4.8 min (16 k-points) on 4 vCPUs (Intel Xeon).", "G₀W₀@r²SCAN quasiparticle energies without the basis correction, with their ground state (10 atoms, 16 k-points, 852 bands, 100 eV screening cutoff): 30 s on 4 vCPUs (Intel Xeon).", "G₀W₀@r²SCAN quasiparticle energies with the basis correction, with their ground state (10 atoms, 16 k-points, 459 bands, 101 eV screening cutoff): 27 s on 4 vCPUs (Intel Xeon).", "r²SCAN+rVV10 single point with band energies, 2 runs (10 atoms, 3×3×3 k-mesh, bands at 1 k-point): 16 to 25 s each on 4 vCPUs (Intel Xeon).", "r²SCAN single point, 2 runs (10 atoms): 5 s (3×3×3 k-mesh) and 10 s (5×5×5 k-mesh) on 4 vCPUs (Intel Xeon).", "r²SCAN single point with band energies, 6 runs (10 atoms, 3×3×3 k-mesh): from 11 s (bands at 11 k-points) to 17 s (bands at 22 k-points) on 4 vCPUs (Intel Xeon), summing to 78 s.", "r²SCAN+SOC single point with band energies (10 atoms, 3×3×3 k-mesh, with a search for the band edges over many further k-points): 1.9 min on 16 vCPUs (Intel Xeon).", "Together these used 79 vCPU-minutes."]}}